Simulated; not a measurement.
{"material": "bilayer TiNBr", "family": "bilayers of layered halides, oxides and other crystals", "design": {"layer": "TiNBr"}, "joint": "bilayer TiNBr", "method": "Two layers in vacuum, at 0 K, with their atoms and lattice relaxed in r²SCAN+rVV10 (PAW, 500 eV, and 700 eV for the lattice). They are also pressed up to 1.2 Å closer and relaxed again, and the lower minimum is kept. Stiffnesses are those between the layers' centres of mass, with each plane of atoms free to move as a whole, and that for shear is the mean of two directions. The parted layers keep the joint's lattice. Where a crystal has two unlike gaps that alternate, only one is calculated. Band gaps are found on a k-mesh, where any spin–orbit shift is r²SCAN's, and any shift to HSE06 is interpolated from a mesh that may be coarser. Energies and forces have no spin–orbit coupling or dipole correction. No other stacking, magnetic order or charge-density wave is sought.", "check_against_measurements": {"summary": "The gap was compared with those of 43 bulk crystals (Crystallography Open Database), 36 of them with halogens outermost. On the 40 that gave a value it was 0.02 Å too wide on average, and 0.11 Å off in a change between two of them, against 1.0 Å for predicting none. Only three had gaps under 2 Å, which came out about 0.16 Å too narrow, and without them the error is 0.09 Å against 0.46. All but one had at most 8 atoms in a layer's cell, as only half of the list does. The comparison leaves out hydroxides, which are unchecked, and five layers with pnictogens outermost that had been compared earlier, one of which was 1.1 Å wider than its bulk crystal. The stiffnesses were compared with 13 crystals' each, nearly all from a bulk crystal's elastic constants or vibrations, which needn't be a bilayer's. A change in the shear stiffness was off by a factor of 2.3, against 2.7 for predicting none, and one in the normal stiffness by a factor of 2.6, which is no better than predicting none. Without that same pnictogen the factors are 1.5 and 1.9. The work of separation is unchecked.", "properties": {"gap between the layers": {"bar": "met", "least_change_taken_as_resolved": "0.35 Å"}}, "failed": {"normal stiffness": "an error in a change of 0.96 in the logarithm, against a bar of 0.25 and 0.88 for predicting no change"}}, "start": "The layers began as they lie in a measured crystal, of space group 59 (the Crystallography Open Database's entry 1537489; Juza and Heners, Zeitschrift für anorganische und allgemeine Chemie 332, 159, 1964). Their gap began at 2.83 Å. Once relaxed, they were pressed 1.2 Å closer and relaxed again, which led to the same energy, within 0.002 J/m².", "spins": "The calculation has no spin polarisation, since parallel spins didn't lower the energy of one layer, as it began, by over 5 meV a cell.", "k_mesh": [16, 14], "values": {"normal_stiffness_GPa_per_nm": 43.1, "breathing_mode_per_cm": 26.0, "breathing_mode_share_of_rigid_motion": 1.0, "shear_stiffness_GPa_per_nm": 18.0, "shear_modes_per_cm": [16.5, 17.0], "gap_between_outermost_nuclei_angstrom": 2.876, "nearest_atoms": "Br–Br", "nearest_distance_angstrom": 3.86, "work_of_separation_J_per_m2": 0.248, "rigid_pull_angstrom_and_J_per_m2": [[-0.359, 0.0409], [-0.179, 0.0086], [0.001, 0.0], [0.181, 0.0064], [0.361, 0.0214], [0.541, 0.0407], [0.721, 0.0615], [0.901, 0.0819], [1.081, 0.101]], "one_layer_as_it_lies_in_the_joint": {"method": "HSE06 plus r²SCAN's spin–orbit shift", "band_gap_eV": 1.61}, "bilayer": {"method": "HSE06 plus r²SCAN's spin–orbit shift", "band_gap_eV": 1.61}}, "structure_before_relaxing": {"lattice_angstrom": [[3.349, 0.0, 0.0], [0.0, 3.927, 0.0], [0.0, 0.0, 29.16]], "symbols": ["Ti", "Ti", "N", "Br", "N", "Br", "Ti", "Ti", "N", "Br", "N", "Br"], "positions_angstrom": [[0.0, 0.0, 11.081], [1.674, 1.964, 9.747], [0.0, 1.964, 10.831], [1.674, 0.0, 13.164], [1.674, 0.0, 9.997], [0.0, 1.964, 7.664], [0.0, 0.0, 19.413], [1.674, 1.964, 18.079], [0.0, 1.964, 19.163], [1.674, 0.0, 21.496], [1.674, 0.0, 18.329], [0.0, 1.964, 15.996]], "layer": [0, 0, 0, 0, 0, 0, 1, 1, 1, 1, 1, 1]}, "structure": {"lattice_angstrom": [[3.3537, 0.0, 0.0], [0.0, 3.9124, 0.0], [0.0, 0.0, 29.16]], "symbols": ["Ti", "Ti", "N", "Br", "N", "Br", "Ti", "Ti", "N", "Br", "N", "Br"], "positions_angstrom": [[0.0, 0.0, 11.159], [1.677, 1.956, 9.652], [0.0, 1.956, 10.746], [1.677, 0.0, 13.142], [1.677, 0.0, 10.066], [0.0, 1.956, 7.668], [0.0, 0.0, 19.507], [1.677, 1.956, 18.0], [0.0, 1.956, 19.093], [1.677, 0.0, 21.491], [1.677, 0.0, 18.413], [0.0, 1.956, 16.017]], "layer": [0, 0, 0, 0, 0, 0, 1, 1, 1, 1, 1, 1]}, "run_times": ["r²SCAN+rVV10 single points (6 atoms): 17 s on 4 vCPUs (AMD EPYC).", "r²SCAN+rVV10 single points (6 atoms): 14 s on 16 vCPUs (Intel Xeon).", "r²SCAN+rVV10 relaxation of the lattice in the DFT code, 2 runs (12 atoms): 179 to 262 s each on 16 vCPUs (Intel Xeon).", "r²SCAN+rVV10 relaxation (12 atoms): 20 s on 16 vCPUs (AMD EPYC).", "r²SCAN+rVV10 relaxation, 2 runs (6 atoms): 37 to 39 s each on 4 vCPUs (AMD EPYC).", "r²SCAN+rVV10 single points, 7 runs (12 atoms): 81 to 617 s each on 16 vCPUs (AMD EPYC, Intel Xeon).", "r²SCAN+rVV10 band edges, 4 runs (6 to 12 atoms): 11 to 20 s each on 16 vCPUs (AMD EPYC, Intel Xeon).", "r²SCAN spin–orbit band edges, 2 runs (6 to 12 atoms): 71 to 145 s each on 16 vCPUs (Intel Xeon).", "HSE06 band edges, 2 runs (6 to 12 atoms): 43 to 68 s each on 16 vCPUs (AMD EPYC)."]}